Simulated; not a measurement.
{"material": "amorphous SiO₂/largely crystalline HfO₂ with an oxide layer of W, at 10.9×10¹⁴ cations/cm²", "family": "thinner and thicker dipole layers between amorphous silica and largely crystalline hafnia", "design": {"dopant": "W", "codopant": null, "share": 50, "cations": 12}, "added_cations_1e14_per_cm2": {"W": 10.88}, "method": "Learned potentials made this structure. NEP89 quenched the two films, and PET-MAD relaxed them, and then, with every mass set to 25 u, melted the middle of the stack at 5000 K, held it at 3200 K for 4.5 ps, cooled it to 1400 K in 9 ps and then to 100 K, and relaxed it. r²SCAN at 500 eV (PAW, Γ point, dipole correction) then relaxed it for up to 12 steps, towards 0.12 eV/Å. Atoms tagged 0 stayed where the potentials put them, and those tagged 2 moved as one body. The undoped stacks' and crystalline oxides' values were calculated beforehand in the DFT code, with the same PAW files. A threshold shift is the vacuum step of a blank, which is the same stack with a layer of HfO₂, less this stack's. Each film's order is measured by the strongest Bragg peak of its outermost 12 cations, which is 1 in a perfect crystal. With only that many atoms, even a glass has a sizeable peak by chance. They are mostly atoms that are held during the melt, so either film can be less ordered nearer the layer. A cell counts only if a chain of bonds to oxygen joins the silica to the hafnia. By our own rule, a bond is within 1.25 times the sum of two covalent radii, or 3.1 Å for Ag, Cd, Hg, Tl, Pb, Bi and Po. This test wasn't applied to the blank's cells, or to those of the check against measurements. The blank's layer has as many cations as this one. What HSE06 adds to the blank is taken from a blank with eight.", "check_against_measurements": "At this dose the method failed its check. With La, Al and Y, mean shifts from the blank were 0.37 V off, where predicting no shift gives 0.29, though the three came out in the measured order. From the stack with no layer, which wasn't the check's zero, they were 0.20 V off. The measured values were interpolated or scaled from other doses, and the other elements and quantities are unchecked at this one. No measured shift was compared for W.", "limits": "There is no silicon channel, gate metal or fixed charge, and the layer was put at the interface by hand. The potentials have no explicit long-range electrostatics. PET-MAD's energies favour large dipoles more than r²SCAN's do, so it probably exaggerates differences between layers. The slab's free faces can set its gap. The melt's height is fixed by an assumed volume for each oxide, which the added thickness mostly repeats.", "zero_of_the_shifts": "The blank only adds HfO₂ to HfO₂, which should shift nothing, yet its vacuum step lies 0.41 ± 0.05 V from that of the stack with no layer, for an unknown cause. So the zero of these shifts is unsure by about that much, and those from the blank were mostly more negative than the measured ones. This layer's mean shift is negative from the blank and positive from the stack with no layer, so the calculation doesn't show which way it moves a threshold.", "threshold_shift_of_all_cells_V": {"mean": -0.392, "standard_error": 0.086, "cells": 108, "mean_from_the_stack_with_no_layer": 0.01}, "r2SCAN": {"vacuum_step_hafnia_less_silica_eV": -1.265, "slab_gap_eV": 2.471, "highest_filled_state_shares": {"Si": 0.0, "O": 0.95, "Hf": 0.05, "W": 0.0}, "lowest_empty_state_shares": {"Si": 0.01, "O": 0.39, "Hf": 0.02, "W": 0.58}, "threshold_shift_V": -0.706, "largest_force_left_eV_per_angstrom": 0.081, "dopants": {"W": {"effective_coordination_number": 4.7, "oxygen_bond_angstrom": 1.841, "share_of_its_oxygens_on_Si": 0.12, "share_of_its_oxygens_on_Hf": 0.58}}, "strongest_Bragg_peak_of_the_outermost": {"Hf": 1.0, "Si": 0.56}, "fewest_bonds_to_cut_to_part_the_films": 6, "Si_O_Si_bridges": 44, "oxygens_on_one_Si": 8, "O_O_bonds": 0}, "structure_from_the_learned_potentials": {"cell_angstrom": [10.5, 10.5, 33.0], "elements": "Si O Si O O Si Si O Si O O O O Si O Si O O O O Si O Si O O Si Si Si O O O O Si O O Si O O O Si O O O Si O Si O O O O O O O Si Si O O O O O O O Si Si Si O Si O O Si O O O Hf O O O Hf Hf O Hf O O O O O O O O O O Hf O O O Hf O O O Hf O O O O O Hf O O O Hf O Hf O Hf Hf O Hf O O O O O Hf Hf O Hf Hf O O O Hf O Hf Hf O O Hf O O O Hf O Hf Hf O O O W O O O O O W O O W O O O O W W W O O O O O O O O W O W W W O O O O O W O O O O O W O O O", "tags": "000011000110111111111010000111101010110101001101010011001110000000001100122111212212122122211111112122112221221221221211122211112212211221222111111111111111111111111111111111111111111111111111", "positions_angstrom": [[4.75, 7.036, 8.774], [2.42, 5.132, 6.028], [0.911, 1.338, 6.293], [9.968, 1.146, 5.524], [8.21, 1.012, 12.167], [7.288, 5.628, 9.466], [4.015, 5.354, 6.405], [6.361, 6.863, 8.984], [9.177, 10.267, 5.957], [10.173, 7.587, 9.849], [5.599, 0.284, 12.145], [8.077, 5.046, 8.126], [8.543, 4.908, 15.384], [3.997, 0.5, 12.387], [6.324, 4.701, 10.406], [9.336, 8.252, 12.934], [2.616, 4.075, 10.534], [7.958, 7.814, 13.694], [4.456, 0.266, 9.344], [2.022, 9.025, 9.402], [1.63, 4.82, 9.507], [4.184, 5.686, 8.014], [3.546, 9.44, 9.941], [8.884, 2.545, 8.238], [4.571, 6.675, 5.617], [6.017, 2.934, 6.38], [1.333, 4.062, 6.621], [6.737, 1.266, 11.595], [2.972, 4.863, 15.681], [6.777, 4.769, 13.334], [3.237, 9.931, 11.463], [9.097, 10.41, 7.597], [9.878, 6.329, 10.843], [2.568, 8.235, 5.636], [3.505, 2.026, 12.058], [8.727, 3.839, 7.265], [9.056, 9.162, 11.609], [6.892, 1.204, 9.97], [7.56, 3.459, 6.176], [7.658, 8.209, 15.242], [10.188, 4.301, 6.628], [6.281, 2.722, 11.968], [1.618, 2.688, 5.787], [0.97, 7.788, 8.989], [0.206, 4.999, 10.352], [9.464, 0.221, 11.494], [4.386, 8.223, 7.713], [0.219, 0.596, 12.422], [6.209, 0.022, 7.632], [9.755, 0.708, 10.001], [0.701, 8.116, 7.455], [10.209, 9.089, 5.436], [1.852, 6.387, 9.087], [3.158, 3.613, 11.987], [6.171, 10.5, 6.002], [0.667, 1.459, 7.892], [8.328, 6.052, 10.611], [4.459, 4.542, 12.242], [4.26, 7.919, 10.072], [5.818, 1.536, 5.541], [7.659, 10.104, 5.427], [1.819, 3.884, 8.143], [4.148, 8.184, 6.091], [5.887, 1.155, 8.742], [1.2, 8.951, 6.15], [4.926, 4.071, 5.988], [9.696, 1.158, 8.483], [5.078, 9.391, 5.501], [10.071, 6.886, 12.36], [6.013, 4.278, 11.952], [1.77, 10.483, 6.162], [5.759, 2.565, 7.951], [7.895, 6.093, 21.891], [4.22, 2.482, 27.149], [0.22, 9.486, 25.561], [0.941, 2.327, 21.924], [7.002, 0.405, 18.277], [5.614, 6.008, 23.364], [6.886, 7.732, 26.046], [1.316, 0.632, 23.929], [4.222, 5.981, 27.148], [3.077, 0.733, 27.571], [9.191, 0.549, 23.587], [5.519, 7.731, 27.519], [9.251, 3.838, 23.088], [0.222, 5.984, 25.56], [5.47, 9.485, 25.562], [1.674, 8.937, 21.519], [0.267, 4.232, 27.516], [7.996, 2.482, 25.757], [7.998, 5.983, 25.756], [8.507, 3.817, 18.471], [6.821, 7.641, 23.847], [3.081, 2.358, 15.049], [3.61, 6.426, 23.273], [2.686, 2.081, 21.158], [7.084, 9.846, 21.199], [9.489, 4.191, 20.369], [8.326, 4.232, 27.568], [0.166, 9.11, 19.999], [5.467, 2.484, 25.562], [3.078, 7.733, 27.57], [1.569, 2.765, 19.419], [1.491, 7.67, 23.923], [0.217, 2.481, 25.558], [9.472, 2.481, 27.145], [3.076, 4.233, 27.573], [2.976, 0.335, 20.417], [5.518, 4.231, 27.518], [9.474, 9.481, 27.149], [6.537, 0.727, 23.938], [9.471, 5.981, 27.146], [0.27, 0.733, 27.518], [7.796, 4.13, 21.564], [1.635, 4.233, 26.045], [2.748, 9.483, 25.758], [0.475, 9.396, 23.316], [5.47, 5.982, 25.561], [6.463, 7.895, 18.395], [9.26, 8.169, 23.689], [7.096, 4.727, 23.892], [8.328, 0.734, 27.573], [4.222, 9.483, 27.147], [6.885, 0.732, 26.047], [4.732, 3.936, 23.644], [7.876, 9.616, 23.076], [9.953, 6.119, 16.414], [7.114, 3.616, 19.772], [2.745, 2.483, 25.76], [2.749, 5.981, 25.759], [0.58, 5.388, 20.026], [5.518, 0.734, 27.52], [1.634, 0.732, 26.044], [8.87, 6.144, 23.569], [2.299, 8.644, 18.872], [7.997, 9.483, 25.765], [1.637, 7.732, 26.044], [3.943, 1.533, 22.744], [8.328, 7.73, 27.572], [0.269, 7.734, 27.517], [6.884, 4.232, 26.044], [8.886, 7.742, 16.189], [7.216, 1.044, 16.187], [10.328, 2.199, 23.515], [9.659, 2.186, 18.164], [0.397, 2.384, 14.243], [5.124, 0.93, 16.253], [0.025, 0.64, 14.337], [3.247, 9.273, 16.259], [3.796, 7.231, 20.499], [6.402, 7.249, 15.765], [2.114, 4.022, 13.144], [5.329, 5.432, 21.462], [0.95, 1.829, 18.056], [10.11, 9.189, 13.994], [5.212, 5.369, 18.753], [2.691, 7.959, 17.284], [1.101, 3.031, 16.616], [1.634, 4.326, 23.939], [4.147, 6.935, 17.22], [2.464, 5.475, 19.048], [1.871, 5.924, 23.155], [6.935, 9.521, 19.388], [3.559, 9.055, 20.84], [0.09, 7.195, 19.738], [8.666, 9.046, 19.27], [7.138, 9.685, 15.496], [6.505, 2.588, 22.147], [5.024, 9.448, 19.688], [7.658, 5.647, 17.738], [1.197, 7.254, 16.632], [2.607, 1.115, 17.342], [3.448, 0.76, 15.696], [4.355, 9.199, 22.333], [1.727, 3.934, 14.983], [6.082, 6.428, 17.382], [3.995, 5.311, 20.097], [6.801, 2.321, 14.589], [0.565, 0.141, 18.698], [5.726, 4.836, 16.058], [9.143, 0.844, 15.494], [7.493, 3.025, 16.825], [7.011, 4.059, 15.093], [0.462, 5.232, 14.953], [0.134, 6.082, 22.388], [3.895, 3.52, 20.425], [10.213, 5.071, 18.079], [2.247, 5.284, 21.441], [5.378, 2.273, 23.473], [1.435, 0.186, 15.275], [9.705, 9.588, 21.682], [3.753, 0.11, 13.943]]}, "structure_after_r2SCAN": {"cell_angstrom": [10.5, 10.5, 33.0], "elements": "Si O Si O O Si Si O Si O O O O Si O Si O O O O Si O Si O O Si Si Si O O O O Si O O Si O O O Si O O O Si O Si O O O O O O O Si Si O O O O O O O Si Si Si O Si O O Si O O O Hf O O O Hf Hf O Hf O O O O O O O O O O Hf O O O Hf O O O Hf O O O O O Hf O O O Hf O Hf O Hf Hf O Hf O O O O O Hf Hf O Hf Hf O O O Hf O Hf Hf O O Hf O O O Hf O Hf Hf O O O W O O O O O W O O W O O O O W W W O O O O O O O O W O W W W O O O O O W O O O O O W O O O", "tags": "000011000110111111111010000111101010110101001101010011001110000000001100122111212212122122211111112122112221221221221211122211112212211221222111111111111111111111111111111111111111111111111111", "positions_angstrom": [[4.75, 7.036, 8.774], [2.42, 5.132, 6.028], [0.911, 1.338, 6.293], [9.968, 1.146, 5.524], [8.233, 0.977, 12.168], [7.296, 5.629, 9.464], [4.015, 5.354, 6.405], [6.361, 6.863, 8.984], [9.177, 10.267, 5.957], [10.154, 7.556, 9.808], [5.632, 0.264, 12.105], [8.077, 5.046, 8.126], [8.685, 4.911, 15.282], [4.038, 0.481, 12.366], [6.342, 4.689, 10.4], [9.481, 8.298, 12.888], [2.627, 4.068, 10.53], [8.062, 7.942, 13.612], [4.456, 0.263, 9.35], [2.017, 9.024, 9.409], [1.636, 4.815, 9.506], [4.184, 5.686, 8.014], [3.546, 9.435, 9.941], [8.884, 2.545, 8.238], [4.571, 6.675, 5.617], [6.017, 2.934, 6.38], [1.333, 4.062, 6.621], [6.774, 1.25, 11.575], [3.188, 4.939, 15.541], [6.813, 4.765, 13.321], [3.247, 9.911, 11.472], [9.097, 10.41, 7.597], [9.888, 6.314, 10.826], [2.568, 8.235, 5.636], [3.545, 2.0, 12.025], [8.727, 3.839, 7.265], [9.244, 9.209, 11.565], [6.915, 1.201, 9.952], [7.56, 3.459, 6.176], [7.776, 8.279, 15.172], [10.188, 4.301, 6.628], [6.34, 2.708, 11.969], [1.618, 2.688, 5.787], [0.97, 7.788, 8.989], [0.206, 4.98, 10.338], [9.544, 0.287, 11.506], [4.386, 8.223, 7.713], [0.263, 0.748, 12.45], [6.209, 0.022, 7.632], [9.799, 0.778, 10.014], [0.701, 8.116, 7.455], [10.209, 9.089, 5.436], [1.858, 6.387, 9.099], [3.186, 3.586, 11.968], [6.171, 10.5, 6.002], [0.667, 1.459, 7.892], [8.331, 6.051, 10.618], [4.491, 4.504, 12.23], [4.254, 7.912, 10.071], [5.818, 1.536, 5.541], [7.659, 10.104, 5.427], [1.819, 3.884, 8.143], [4.148, 8.184, 6.091], [5.887, 1.155, 8.742], [1.2, 8.951, 6.15], [4.926, 4.071, 5.988], [9.696, 1.158, 8.483], [5.078, 9.391, 5.501], [10.137, 6.889, 12.329], [6.046, 4.259, 11.944], [1.77, 10.483, 6.162], [5.759, 2.565, 7.951], [8.121, 6.079, 21.96], [4.506, 2.513, 27.168], [0.505, 9.517, 25.579], [1.241, 2.26, 21.93], [7.238, 0.479, 18.321], [5.901, 6.022, 23.379], [7.171, 7.763, 26.065], [1.605, 0.636, 23.958], [4.508, 6.012, 27.166], [3.362, 0.764, 27.589], [9.499, 0.529, 23.589], [5.804, 7.762, 27.537], [9.556, 3.8, 23.079], [0.507, 6.015, 25.579], [5.756, 9.516, 25.581], [1.908, 9.06, 21.499], [0.552, 4.263, 27.534], [8.281, 2.513, 25.776], [8.284, 6.014, 25.774], [8.688, 3.863, 18.426], [7.064, 7.691, 23.855], [3.203, 2.348, 15.066], [3.883, 6.448, 23.294], [2.98, 2.126, 21.133], [7.338, 9.911, 21.2], [9.78, 4.213, 20.323], [8.612, 4.263, 27.587], [0.325, 9.1, 20.029], [5.753, 2.514, 25.58], [3.364, 7.764, 27.588], [1.773, 2.904, 19.447], [1.792, 7.72, 23.93], [0.502, 2.512, 25.576], [9.757, 2.512, 27.164], [3.361, 4.264, 27.592], [3.347, 0.421, 20.343], [5.803, 4.262, 27.536], [9.76, 9.512, 27.167], [6.826, 0.759, 23.942], [9.756, 6.012, 27.164], [0.555, 0.764, 27.536], [8.156, 4.139, 21.566], [1.92, 4.264, 26.063], [3.034, 9.514, 25.777], [0.727, 9.411, 23.352], [5.756, 6.013, 25.58], [6.719, 7.973, 18.284], [9.513, 8.184, 23.78], [7.383, 4.733, 23.941], [8.614, 0.765, 27.591], [4.508, 9.514, 27.166], [7.17, 0.763, 26.066], [5.024, 3.972, 23.649], [8.121, 9.617, 23.104], [10.042, 6.163, 16.356], [7.371, 3.668, 19.787], [3.031, 2.514, 25.778], [3.034, 6.012, 25.777], [0.884, 5.334, 19.831], [5.804, 0.765, 27.538], [1.92, 0.763, 26.062], [9.146, 6.184, 23.641], [2.498, 8.696, 18.823], [8.282, 9.514, 25.783], [1.922, 7.763, 26.063], [4.238, 1.597, 22.711], [8.613, 7.761, 27.591], [0.554, 7.765, 27.535], [7.17, 4.263, 26.063], [9.04, 7.823, 16.071], [7.309, 1.066, 16.203], [10.632, 2.183, 23.533], [9.88, 2.248, 18.099], [0.482, 2.414, 14.381], [5.22, 0.924, 16.28], [0.128, 0.671, 14.366], [3.354, 9.236, 16.22], [3.962, 7.299, 20.495], [6.569, 7.251, 15.678], [2.154, 3.959, 13.14], [5.522, 5.548, 21.459], [1.162, 1.894, 18.116], [10.293, 9.21, 13.937], [5.519, 5.465, 18.772], [2.858, 7.917, 17.278], [1.4, 3.135, 16.693], [1.95, 4.355, 23.937], [4.38, 6.965, 17.178], [2.774, 5.573, 18.935], [2.143, 5.947, 23.129], [7.157, 9.574, 19.406], [3.766, 9.12, 20.832], [0.401, 7.166, 19.82], [8.873, 9.003, 19.256], [7.186, 9.717, 15.49], [6.804, 2.634, 22.153], [5.288, 9.412, 19.664], [7.915, 5.707, 17.642], [1.323, 7.244, 16.684], [2.726, 1.081, 17.359], [3.551, 0.732, 15.688], [4.575, 9.272, 22.314], [1.898, 3.965, 15.007], [6.298, 6.502, 17.332], [4.259, 5.39, 20.077], [6.883, 2.321, 14.602], [0.772, 0.28, 18.933], [5.898, 4.85, 16.08], [9.224, 0.797, 15.495], [7.674, 3.046, 16.804], [7.137, 4.07, 15.063], [0.626, 5.258, 14.981], [0.374, 6.134, 22.536], [4.136, 3.604, 20.368], [10.413, 5.108, 17.998], [2.464, 5.325, 21.404], [5.675, 2.317, 23.472], [1.543, 0.206, 15.301], [9.895, 9.49, 21.724], [3.842, 0.101, 13.935]]}, "notes_on_the_results": {"note": "This is one small cell. Its step scatters from cell to cell by 0.6 to 1.2 V, depending on the layer, so only the mean of many is a prediction. A state's shares are as the DFT code divides it among the atoms, and another division would give other shares. In 25 of the 108 cells in the mean, cutting 3 bonds or fewer would part the two films. The other 83 have a mean shift of −0.36 ± 0.10 V."}, "run_times": ["melt and quench of 2 cells with the learned potential PET-MAD, 64 runs (192 atoms): 2,823 to 6,207 s each on 4 vCPUs (AMD EPYC, Intel Xeon).", "r²SCAN relaxation, 128 runs (192 atoms): 179 to 1,510 s each on 16 vCPUs (AMD EPYC, Intel Xeon).", "HSE06 single point, 4 runs (192 atoms): 663 to 1,367 s each on 16 vCPUs (AMD EPYC, Intel Xeon)."]}